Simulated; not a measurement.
{"formula": "Mg5Au4Al4", "space_group": "I4/m", "property": "Mössbauer parameters", "of": {"nucleus": "197Au"}, "method": {"name": "r²SCAN", "program": "dft", "known_error": "Those of linear gold(I) were 11 to 38% too small, and those of square-planar gold(III) up to 1.9 mm/s off, most of all where the measured one is near zero."}, "notes": ["Spin–orbit coupling is left out, which can move the gradients at and beside Au. In our tests it moved some heavy elements' by next to nothing, and Bi's in Bi₂Se₃ by over half.", "The line was fitted to shifts from −1.47 to +2.45 mm/s, so one outside that range may be further off."], "structure": {"cell": {"a": 10.886, "c": 4.025}, "sites": [["Mg", "2a", 0, 0, 0], ["Mg", "8h", 0.2993, 0.3673, 0], ["Au", "8h", 0.057, 0.2444, 0], ["Al", "8h", 0.105, 0.5785, 0]], "relaxed_in": "r²SCAN", "starting_structure": "a calculated one from the Alexandria database"}, "values": {"sites": {"Au": {"isomer_shift_mm_per_s": null, "quadrupole_splitting_mm_per_s": 0.4, "Vzz_1e21_V_per_m2": 3.63, "asymmetry": 0.46, "Vzz_axis": "at right angles to c"}}}, "ground_state": {"method": "r²SCAN", "program": "dft", "energy_above_hull_meV_per_atom": 61, "magnetic_order": "none"}, "notes_on_the_results": {"notes": ["The parameters are for atoms at rest. Velocities are for the γ ray of 77.3 keV. The splitting has the sign of eQVzz, for the ground level's tabulated quadrupole moment Q of +547 mb (Stone, IAEA, INDC(NDS)-0833, 2021).", "At Au the isomer shift comes out as +5.93 mm/s.", "At Au, a coarser mesh of k-points changes the quadrupole splitting by 0.09 mm/s.", "By Löwdin's projections in the DFT code, Au's d orbitals hold 9.70 electrons, and dxy + dx²−y² − (dxz + dyz)/2 − dz² is −0.04, with z along the axis of Vzz. These counts move charge from anions to cations, so they compare only between sites with like neighbours, and to about 0.03 electron. A positive imbalance makes Vzz more positive, but uneven p orbitals, which aren't counted, often outweigh it.", "The isomer shift is against a source in Pt, from the density at the nucleus by a straight line that is fitted to the measured shifts of 12 sites. It misses those by nearly a fifth of their range, so the shift isn't given as a value."]}, "run_times": {"this_property": ["r²SCAN single point with electric field gradients (13 atoms, 1,029 k-points): 1.8 min on 4 vCPUs (Intel Xeon).", "r²SCAN single point with electric field gradients on a coarser k-mesh as a check (13 atoms, 375 k-points): 42 s on 4 vCPUs (Intel Xeon).", "r²SCAN single point (13 atoms, 375 k-points): 14 s on 16 vCPUs (AMD EPYC).", "Together these used 14 vCPU-minutes."]}}